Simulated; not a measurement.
{"series": "on β-Si₃N₄(0001) with 6.0 NH₂ and 6.0 NH per nm²: first TaCl₅ binds at N–H and loses Cl as HCl; then NH₃ replaces the grafted group's Cl with NH₂, releasing HCl (four times); and in this step SiH₂L₂ binds at the grafted group's N–H and loses L as HL", "what_changes": "the ligand L", "about": "These values are gathered from the members' own records, and the series may have further members that aren't given here. A pair of members is compared in the methods that have both. The methods disagree on it if two put it in opposite orders, each by more than any stated margin, and it's otherwise too close to tell if one is within that margin. Signs are counted likewise. A percentage is null where the mean size is within the margin. Agreement between methods doesn't show that they're right.", "quantities": [{"quantity": "the adsorption energy, in eV", "methods_and_checks": [{"for": ["Cl"], "about": "Plane-wave PAW DFT on slabs in VASP 6.6.1, with no zero-point terms. A learned potential proposed the structures, r²SCAN+rVV10 converged them, and any other method is a single point on those. This sort of step missed our check against measurements. Against 4 measured apparent activation energies, of silanes with silica's OH and of water with Al–CH₃, with zero-point terms added, r²SCAN+rVV10 was off by 0.27 eV on average (31% of their mean size), and too low in 2. On the same structures the error was 0.26 eV (30%) in HSE06-D3(BJ), 0.28 eV (33%) in rev-vdW-DF2, 0.48 eV (56%) in RPBE. Of 5 differences over 0.3 eV between those cases, r²SCAN+rVV10 had the right sign in 3, and was off by 0.45 eV (55%) on average. One reference was measured in supercritical CO₂, and one is our slope through two measured rates. No barrier of a metal precursor, or on a nitride, was checked. As a rough test of energies, one molecule's ligand exchanges in r²SCAN+rVV10 released this share of a whole cycle's measured heat, which includes the film's condensation: 72% for Al₂O₃. These checks, and any counts of repeated searches, are from calculations in our DFT code, another code. On our DFT code's structures for 81 cases, VASP's barriers and energies differed from that code's by a mean 0.016 eV in r²SCAN+rVV10 (1.4% of their mean size), by 0.009 eV or less in HSE06-D3(BJ) and RPBE (under 1%), and by 0.031 eV in rev-vdW-DF2 (3%). In the 38 quickest of 64 cases that were repeated whole, r²SCAN+rVV10's values differed by a median 0.013 eV (1%). But three of those searches ended with another path or site, and had values up to fourfold, or 1.5 eV, apart. RPBE has no dispersion term, so can put a state that dispersion binds, as it does a large adsorbed molecule, far too high. The methods' agreement is therefore also counted without it. A value “on a cluster” is a hybrid's on the slab, corrected to the named method on a cluster that is cut from it, and so isn't independent of that hybrid's."}, {"for": ["I"], "about": "Plane-wave PAW DFT on slabs in VASP 6.6.1, with no zero-point terms. A learned potential proposed the structures, r²SCAN+rVV10 converged them, and any other method is a single point on those. This sort of step missed our check against measurements. Against 4 measured apparent activation energies, of silanes with silica's OH and of water with Al–CH₃, with zero-point terms added, r²SCAN+rVV10 was off by 0.27 eV on average (31% of their mean size), and too low in 2. On the same structures the error was 0.26 eV (30%) in HSE06-D3(BJ), 0.28 eV (33%) in rev-vdW-DF2, 0.48 eV (56%) in RPBE. Of 5 differences over 0.3 eV between those cases, r²SCAN+rVV10 had the right sign in 3, and was off by 0.45 eV (55%) on average. One reference was measured in supercritical CO₂, and one is our slope through two measured rates. No barrier of a metal precursor, or on a nitride, was checked. As a rough test of energies, one molecule's ligand exchanges in r²SCAN+rVV10 released this share of a whole cycle's measured heat, which includes the film's condensation: 72% for Al₂O₃. These checks, and any counts of repeated searches, are from calculations in our DFT code, another code. On our DFT code's structures for 81 cases, VASP's barriers and energies differed from that code's by a mean 0.016 eV in r²SCAN+rVV10 (1.4% of their mean size), by 0.009 eV or less in HSE06-D3(BJ) and RPBE (under 1%), and by 0.031 eV in rev-vdW-DF2 (3%). In the 38 quickest of 64 cases that were repeated whole, r²SCAN+rVV10's values differed by a median 0.013 eV (1%). But three of those searches ended with another path or site, and had values up to fourfold, or 1.5 eV, apart. RPBE has no dispersion term, so can put a state that dispersion binds, as it does a large adsorbed molecule, far too high. The methods' agreement is therefore also counted without it."}], "members": [{"member": "Cl", "note": "Its own record lists a doubt. Its path starts with one bond already parted, for which no saddle was located. A deeper minimum, in which a bond had already parted, isn't counted. Its barrier is out of a deeper well, in which a ligand has passed to the surface.", "r²SCAN+rVV10": -1.35, "HSE06-D3(BJ)": -1.44, "rev-vdW-DF2": -1.25, "RPBE": -0.39, "ωB97M-V on a cluster": -1.38}, {"member": "I", "note": "Its own record lists a doubt.", "r²SCAN+rVV10": -1.52, "HSE06-D3(BJ)": -1.69, "rev-vdW-DF2": -1.38, "RPBE": -0.45}], "agreement": {"margin": 0.03, "all methods but RPBE and ωB97M-V on a cluster": {"on_each_member's_sign": {"agree": 2, "disagree": 0}, "on_each_pair's_order": {"agree": 1, "disagree": 0}}, "all methods": {"on_each_member's_sign": {"agree": 2, "disagree": 0}, "on_each_pair's_order": {"agree": 1, "disagree": 0}}, "HSE06-D3(BJ) against r²SCAN+rVV10": {"on_each_member's_sign": {"agree": 2, "disagree": 0}, "on_each_pair's_order": {"agree": 1, "disagree": 0}, "mean_difference": -0.13, "mean_absolute_difference_as_percent_of_the_mean_size": 9.1, "mean_absolute_difference_in_changes_between_members_as_percent_of_their_mean_size": 47.1}, "rev-vdW-DF2 against r²SCAN+rVV10": {"on_each_member's_sign": {"agree": 2, "disagree": 0}, "on_each_pair's_order": {"agree": 1, "disagree": 0}, "mean_difference": 0.12, "mean_absolute_difference_as_percent_of_the_mean_size": 8.4, "mean_absolute_difference_in_changes_between_members_as_percent_of_their_mean_size": 23.5}, "RPBE against r²SCAN+rVV10": {"on_each_member's_sign": {"agree": 2, "disagree": 0}, "on_each_pair's_order": {"agree": 1, "disagree": 0}, "mean_difference": 1.02, "mean_absolute_difference_as_percent_of_the_mean_size": 70.7, "mean_absolute_difference_in_changes_between_members_as_percent_of_their_mean_size": 64.7}}}, {"quantity": "the reaction energy, in eV", "methods_and_checks": [{"for": ["Cl"], "about": "Plane-wave PAW DFT on slabs in VASP 6.6.1, with no zero-point terms. A learned potential proposed the structures, r²SCAN+rVV10 converged them, and any other method is a single point on those. This sort of step missed our check against measurements. Against 4 measured apparent activation energies, of silanes with silica's OH and of water with Al–CH₃, with zero-point terms added, r²SCAN+rVV10 was off by 0.27 eV on average (31% of their mean size), and too low in 2. On the same structures the error was 0.26 eV (30%) in HSE06-D3(BJ), 0.28 eV (33%) in rev-vdW-DF2, 0.48 eV (56%) in RPBE. Of 5 differences over 0.3 eV between those cases, r²SCAN+rVV10 had the right sign in 3, and was off by 0.45 eV (55%) on average. One reference was measured in supercritical CO₂, and one is our slope through two measured rates. No barrier of a metal precursor, or on a nitride, was checked. As a rough test of energies, one molecule's ligand exchanges in r²SCAN+rVV10 released this share of a whole cycle's measured heat, which includes the film's condensation: 72% for Al₂O₃. These checks, and any counts of repeated searches, are from calculations in our DFT code, another code. On our DFT code's structures for 81 cases, VASP's barriers and energies differed from that code's by a mean 0.016 eV in r²SCAN+rVV10 (1.4% of their mean size), by 0.009 eV or less in HSE06-D3(BJ) and RPBE (under 1%), and by 0.031 eV in rev-vdW-DF2 (3%). In the 38 quickest of 64 cases that were repeated whole, r²SCAN+rVV10's values differed by a median 0.013 eV (1%). But three of those searches ended with another path or site, and had values up to fourfold, or 1.5 eV, apart. RPBE has no dispersion term, so can put a state that dispersion binds, as it does a large adsorbed molecule, far too high. The methods' agreement is therefore also counted without it. A value “on a cluster” is a hybrid's on the slab, corrected to the named method on a cluster that is cut from it, and so isn't independent of that hybrid's."}, {"for": ["I"], "about": "Plane-wave PAW DFT on slabs in VASP 6.6.1, with no zero-point terms. A learned potential proposed the structures, r²SCAN+rVV10 converged them, and any other method is a single point on those. This sort of step missed our check against measurements. Against 4 measured apparent activation energies, of silanes with silica's OH and of water with Al–CH₃, with zero-point terms added, r²SCAN+rVV10 was off by 0.27 eV on average (31% of their mean size), and too low in 2. On the same structures the error was 0.26 eV (30%) in HSE06-D3(BJ), 0.28 eV (33%) in rev-vdW-DF2, 0.48 eV (56%) in RPBE. Of 5 differences over 0.3 eV between those cases, r²SCAN+rVV10 had the right sign in 3, and was off by 0.45 eV (55%) on average. One reference was measured in supercritical CO₂, and one is our slope through two measured rates. No barrier of a metal precursor, or on a nitride, was checked. As a rough test of energies, one molecule's ligand exchanges in r²SCAN+rVV10 released this share of a whole cycle's measured heat, which includes the film's condensation: 72% for Al₂O₃. These checks, and any counts of repeated searches, are from calculations in our DFT code, another code. On our DFT code's structures for 81 cases, VASP's barriers and energies differed from that code's by a mean 0.016 eV in r²SCAN+rVV10 (1.4% of their mean size), by 0.009 eV or less in HSE06-D3(BJ) and RPBE (under 1%), and by 0.031 eV in rev-vdW-DF2 (3%). In the 38 quickest of 64 cases that were repeated whole, r²SCAN+rVV10's values differed by a median 0.013 eV (1%). But three of those searches ended with another path or site, and had values up to fourfold, or 1.5 eV, apart. RPBE has no dispersion term, so can put a state that dispersion binds, as it does a large adsorbed molecule, far too high. The methods' agreement is therefore also counted without it."}], "members": [{"member": "Cl", "note": "Its own record lists a doubt. A deeper minimum, in which a bond had already parted, isn't counted. Its barrier is out of a deeper well, in which a ligand has passed to the surface.", "r²SCAN+rVV10": -0.19, "HSE06-D3(BJ)": -0.31, "rev-vdW-DF2": -0.15, "RPBE": 0.24}, {"member": "I", "note": "Its own record lists a doubt.", "r²SCAN+rVV10": -0.24, "HSE06-D3(BJ)": -0.27, "rev-vdW-DF2": -0.19, "RPBE": 0.21}], "agreement": {"margin": 0.03, "all methods but RPBE": {"on_each_member's_sign": {"agree": 2, "disagree": 0}, "on_each_pair's_order": {"agree": 0, "disagree": 1}}, "all methods": {"on_each_member's_sign": {"agree": 0, "disagree": 2}, "on_each_pair's_order": {"agree": 0, "disagree": 1}}, "HSE06-D3(BJ) against r²SCAN+rVV10": {"on_each_member's_sign": {"agree": 2, "disagree": 0}, "on_each_pair's_order": {"agree": 0, "disagree": 1}, "mean_difference": -0.075, "mean_absolute_difference_as_percent_of_the_mean_size": 34.9, "mean_absolute_difference_in_changes_between_members_as_percent_of_their_mean_size": 180.0}, "rev-vdW-DF2 against r²SCAN+rVV10": {"on_each_member's_sign": {"agree": 2, "disagree": 0}, "on_each_pair's_order": {"agree": 1, "disagree": 0}, "mean_difference": 0.045, "mean_absolute_difference_as_percent_of_the_mean_size": 20.9, "mean_absolute_difference_in_changes_between_members_as_percent_of_their_mean_size": 20.0}, "RPBE against r²SCAN+rVV10": {"on_each_member's_sign": {"agree": 0, "disagree": 2}, "on_each_pair's_order": {"agree": 0, "disagree": 0, "too_close_to_tell": 1}, "mean_difference": 0.44, "mean_absolute_difference_as_percent_of_the_mean_size": 204.7, "mean_absolute_difference_in_changes_between_members_as_percent_of_their_mean_size": 40.0}}}]}